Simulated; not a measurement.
{"reaction": "[Zr(C₃H₂O₄)₂(H₂O)₄] ⇌ [Zr(C₃H₂O₄)₂(OH)(H₂O)₂]⁻ + H₂O + H⁺", "what": "Loss of a proton from Zr(IV) with 2 × malonate, at a net charge of 0", "ligand": {"name": "malonate", "as_a_neutral_molecule": "C₃H₄O₄", "SMILES_without_its_movable_protons,_and_with_its_donors_numbered": "[O-:1]C(=[O:2])CC([O-:3])=[O:4]"}, "about": "An equilibrium in water at 25 °C and infinite dilution, of the sort that decides what wet etches, cleans and polishes dissolve and keep in solution. A complex here has one central atom, and is given in its lowest form found, with whatever number of bound waters that has. Ions and ligands are crossed to fill series, so many of these species would really precipitate, polymerise or react further, or form too slowly to be seen, and none of that is considered.", "series": ["Loss of a proton from M(IV) with 2 × malonate, at a net charge of 0", "Loss of a proton from Zr(IV) with 2 × L, at a net charge of 0", "Loss of a proton from Zr(IV) with n × malonate, at a net charge of 0", "Loss of a proton from Zr(IV) with 2 × malonate, at a net charge of q"], "method": {"solvent": "There are two models of the water, both inside a continuum. The fuller one gives each solute 12 explicit outer waters, beyond any that are bound to its centre. The other has no outer waters. The continuum has no hydrogen bonds, and hydrates small or highly charged ions too weakly, so without outer waters a reaction that neutralises charge is often too favourable by many powers of ten.", "structures": "The learned potential OrbMol-v2, with a cheap continuum and corrections from DFT, searched the number of bound waters, the donors, the protons' places, the shape and the conformation. The lowest forms were then relaxed in B3LYP-D4 by PySCF, in C-PCM water with SMD's radii, with def2-SVP on H to F, def2-TZVP on heavier atoms (less the main groups' f functions), and diffuse functions on N, chalcogens and halogens. They were ranked by their free energy in ωB97M-V, the main method, less 8 kJ/mol for each bound water, which is our estimate of its gain from outer waters. The lowest was given outer waters, as were any close second and any likely form with one or two more bound waters, which may last only among outer ones. The lowest of those was then taken, by that method and the potential's vibrations, or by DFT's own where those were in doubt. It's used in every method. The model with no outer waters uses the form from which that cluster was begun, which needn't be its own lowest. Except under its clusters, a species is described below as it is with no outer waters.", "outer_waters": "The learned potential searched about 250 arrangements of the outer waters on that form, and B3LYP-D4 relaxed the whole of the likeliest cluster in which the solute keeps its protons and ligands. Its vibrations are from one-sided differences of DFT's forces, less the potential's estimate of their anharmonic error. A solute X has the chemical potential of X(H₂O)₁₂, less that of (H₂O)₁₂ at a twelfth of the liquid's concentration. One minimum so stands for the liquid's many arrangements. Bound waters may come off as it relaxes, which leaves more than 12 outer ones, and those further ones are subtracted at water's own chemical potential. The solute's conformation isn't searched again among the waters, so it may keep an inner hydrogen bond that they would really open. A free ligand, or an ion with only water's ligands, usually has the mean of two or three independent searches. Any CCSD(T) value with outer waters is ωB97M-V's, plus what CCSD(T) changes in the reaction without them, in which each proton is for this counted as H₃O⁺ less H₂O. There is none if a species has another form among the waters.", "free_energies": "All methods share the terms for nuclear motion: a rigid rotor with B3LYP-D4's unscaled harmonic vibrations, from differences of its forces, with Grimme's free-rotor entropy for modes under about 100 cm⁻¹. Small imaginary wavenumbers, which waters' nearly free turns often give, count as real. The terms include the spin's multiplicity and the symmetry number, which for a complex and its clusters is that of its donors on the nearest ideal polyhedron, halved if it's chiral and its ligand isn't. A linear complex has the whole molecule's, if that is larger. Other forms, conformers and orbital degeneracy aren't counted. Solutes are at 1 mol/L, and water is the pure liquid.", "stand_ins": "So it searched again, with a closed-shell element standing in for the centre, for the outer waters of [Zr(C₃H₂O₄)₂(H₂O)₄], and for the forms and outer waters of [Zr(C₃H₂O₄)₂(OH)(H₂O)₂]⁻. DFT relaxed both results with the real element, and the second was taken if it was clearly lower or a new form.", "energies": "Final energies are single points by PySCF, in the def2-TZVPD basis with density fitting, in SMD's continuum of water at 25 °C, with SMD18's radii for Br and I and at least 2 Å for each metal. Elements past Kr have def2's scalar-relativistic core potentials, and there is no other relativity, no spin–orbit coupling and no counterpoise correction. The second continuum is C-PCM, with 1.2 times the van der Waals radii (1.32 Å for H, and at least 2.4 Å for metals) and no surface tensions. The values in a vacuum are on the same structures. There most ions with two or more negative charges don't bind their last electrons, which only the basis holds in. ", "water": "With outer waters, a water molecule's chemical potential is the step from (H₂O)₁₂ to (H₂O)₁₃, by the means of about 16 searches of each. Without them, it's that of one molecule in the continuum, at 55.34 mol/L.", "protons": "With outer waters, the proton's chemical potential is calculated, as the step from (H₂O)₁₂ to H⁺(H₂O)₁₂. Without them it isn't calculated: its hydration free energy is −1112.5 kJ/mol, which Tissandier and colleagues derived from measurements (as given by Kelly, Cramer and Truhlar, J. Phys. Chem. B 111, 408).", "properties": "Charges, spins and Wiberg's bond orders are of ωB97M-V's orbitals in SMD, in intrinsic atomic orbitals that are built on the free atoms' Hartree–Fock orbitals. The frontier levels are that calculation's too, where the lowest empty one is often a diffuse state, and the dipole is about the centre of mass.", "tests": "Of 464 species that were searched again with twice the starts, 13 came out over 14 kJ/mol lower with outer waters, which is 2.5 powers of ten in a constant, and 13 as much higher. The largest fall was 25 kJ/mol. Of 925 searches of outer waters on ions that had several, 1 ended over 25 kJ/mol above their middle one, or the lower of two. Such a stray is left out, but wouldn't be noticed in a complex with a ligand, which nearly always has only one. In 189 reactions with no outer waters, ωB97M-V/def2-QZVPPD was 2.9 kJ/mol from the main method on average (4.2% of their free energies' mean size). In 189 reactions with no outer waters, ωB97M-V by Psi4 was 0.9 kJ/mol from the main method on average (1.3% of their free energies' mean size).", "runs": "The runs below include those on rival forms, whose warnings needn't apply to the forms that are used."}, "results": [{"model": "with 12 outer waters", "equation": "[Zr(C₃H₂O₄)₂(H₂O)₄] ⇌ [Zr(C₃H₂O₄)₂(OH)(H₂O)₂]⁻ + H₂O + H⁺", "known_error": "Against 183 pKa values of complexes and oxoacids that were measured, or follow from measured constants, ωB97M-V's values with 12 outer waters were 1.6 powers of ten off on average (26% of their mean size), with a mean error of −0.3. The other methods' average misses were: PBE0-D3(BJ) 2.2, r²SCAN-D4 2.6, CCSD(T) 2.1 (on 81). Between like-charged cases that differ only in the ion or the ligand, the 1548 changes were off by 55% of their measured mean size, and 90% of the 1221 of a power of ten or more had the right sign. Within one oxidation state, the 563 changes were off by 80% of their measured mean size, and 85% of the 362 of a power of ten or more had the right sign. The check of ωB97M-V, whose marks were 2 powers of ten, 50% and 85%, was missed. For the 50 with this case's charges, the mean error was −1.0, with a standard deviation of 2.2. For the 2 with this ion, the mean error was −2.1. Too few have this ligand to give an error for those.", "scatter": "Independent searches of one solute's outer waters scatter by about 6 kJ/mol, which here is a standard deviation of about 1.4 in the value.", "pKa": {"ωB97M-V": 2.5, "PBE0-D3(BJ)": -1.1, "r²SCAN-D4": 0.8}, "agreement": "The 3 methods differ in sign, and span 3.6, or 144% of ωB97M-V's value. They share the structures and the model of the water, whose errors aren't in that spread."}, {"model": "with no outer waters", "equation": "[Zr(C₃H₂O₄)₂(H₂O)₄] ⇌ [Zr(C₃H₂O₄)₂(OH)(H₂O)₂]⁻ + H₂O + H⁺", "known_error": "Against 184 pKa values of complexes and oxoacids that were measured, or follow from measured constants, ωB97M-V's values with no outer waters were 3.7 powers of ten off on average (61% of their mean size), with a mean error of −1.6. The other methods' average misses were: PBE0-D3(BJ) 3.7, r²SCAN-D4 3.6, LC-ωPBE-D3(BJ) 3.8, CCSD(T) 4.3 (on 98). Between like-charged cases that differ only in the ion or the ligand, the 1583 changes were off by 91% of their measured mean size, and 87% of the 1256 of a power of ten or more had the right sign. Within one oxidation state, the 564 changes were off by 118% of their measured mean size, and 85% of the 363 of a power of ten or more had the right sign. The check of ωB97M-V, whose marks were 2 powers of ten, 50% and 85%, was missed. For the 51 with this case's charges, the mean error was −1.4, with a standard deviation of 3.9. For the 2 with this ion, the mean error was −3.8. Too few have this ligand to give an error for those.", "pKa": {"ωB97M-V": -2.4, "PBE0-D3(BJ)": -0.9, "r²SCAN-D4": -1.0, "LC-ωPBE-D3(BJ)": -0.6}, "agreement": "The 4 methods agree in sign, and span 1.8, or 75% of ωB97M-V's value. They share the structures and the model of the water, whose errors aren't in that spread.", "in_another_continuum": {"ωB97M-V in C-PCM": -5.2}}], "free_energy's_parts_kJ_per_mol": {"ωB97M-V energy in a vacuum": 1175.4, "ωB97M-V SMD solvation": 9.7, "the protons' cited hydration": -1112.5, "B3LYP-D4 nuclear motion, with spin and symmetry": -86.0, "total with no outer waters": -13.5, "ωB97M-V change to the model with outer waters": 27.8, "total with 12 outer waters": 14.4}, "species": [{"species": "[Zr(C₃H₂O₄)₂(H₂O)₄]", "spin": "singlet", "coordination_number": 8, "shape": "square antiprismatic", "bonds_to_the_centre": [{"donor": "carboxyl O of C₃H₂O₄", "B3LYP-D4_lengths_Å": [2.105, 2.122, 2.132, 2.137], "ωB97M-V_bond_orders": [0.58, 0.54, 0.53, 0.53]}, {"donor": "H₂O", "B3LYP-D4_lengths_Å": [2.304, 2.31, 2.327, 2.359], "ωB97M-V_bond_orders": [0.33, 0.33, 0.33, 0.3]}], "ωB97M-V_charges_e": {"Zr": 1.76, "C₃H₂O₄, on average": -1.26, "H₂O, on average": 0.19}, "most_positive_proton": {"on": "O", "ωB97M-V_charge_e": 0.441, "B3LYP-D4_bond_length_Å": 0.972}, "ωB97M-V_levels_eV": {"highest filled": -10.08, "lowest empty": 0.497}, "ωB97M-V_dipole_D": 29.24, "ωB97M-V_SMD_solvation_energy_kJ_per_mol": -368.9, "B3LYP-D4_zero_point_energy_kJ_per_mol": 546.1, "symmetry_number": 1.0, "searched": {"relaxations by the learned potential": 308, "constitutions ranked by DFT": 32, "forms that DFT began to relax": 9}, "other_forms": [{"form": "[Zr(C₃H₂O₄)₂(H₂O)₃]", "spin": "singlet", "shape": "capped trigonal prismatic", "donors": {"carboxyl O of C₃H₂O₄": 4, "H₂O": 3}, "free_energy_above_it_with_no_outer_waters_kJ_per_mol": {"ωB97M-V": -4.0, "PBE0-D3(BJ)": -11.8, "r²SCAN-D4": -4.2, "LC-ωPBE-D3(BJ)": -10.4}}, {"form": "[Zr(C₃H₂O₄)(C₃H₃O₄)(OH)(H₂O)₃]", "spin": "singlet", "shape": "pentagonal bipyramidal", "donors": {"carboxyl O of C₃H₃O₄": 1, "carboxyl O of C₃H₂O₄": 2, "H₂O": 3, "OH": 1}, "the_ligands'_movable_protons_are_on": {"carboxyl O": 1}, "free_energy_above_it_with_no_outer_waters_kJ_per_mol": {"ωB97M-V": 11.3, "PBE0-D3(BJ)": 4.7, "r²SCAN-D4": 7.9, "LC-ωPBE-D3(BJ)": 9.4}}], "B3LYP-D4_harmonic_wavenumbers_cm⁻¹": "66i 20 33 36 48 65 72 83 98 110 136 145 166 174 186 189 202 208 221 230 235 243 251 258 270 293 298 314 320 328 349 375 394 402 413 429 444 449 455 538 552 589 619 623 630 649 651 714 716 793 800 957 965 969 973 984 988 1172 1177 1297 1297 1318 1321 1374 1382 1386 1421 1555 1556 1557 1567 1633 1637 1655 1673 3040 3048 3156 3162 3726 3729 3741 3744 3807 3811 3824 3828", "B3LYP-D4_atoms_Å": "Zr 0.000 0.000 0.000; O -1.909 0.887 0.336; C -2.362 2.069 0.618; O -3.569 2.307 0.711; C -1.345 3.182 0.804; C -0.074 2.801 1.547; O 0.465 1.658 1.267; O 0.425 3.583 2.362; H -1.028 3.482 -0.212; H -1.816 4.048 1.281; O 0.154 1.447 -1.521; C 1.070 2.210 -2.032; O 0.809 3.303 -2.537; C 2.493 1.680 -2.051; C 2.961 0.894 -0.836; O 2.103 0.116 -0.258; O 4.136 0.974 -0.468; H 3.194 2.496 -2.259; H 2.543 0.976 -2.903; O -1.547 -1.671 0.615; O -1.126 -0.757 -1.869; O 0.599 -0.784 2.082; O 0.864 -2.108 -0.473; H -2.396 -1.238 0.814; H -1.340 -2.225 1.386; H -1.230 -1.711 -2.014; H -0.830 -0.371 -2.710; H 1.164 -0.169 2.579; H 1.004 -1.664 2.158; H 1.798 -2.236 -0.241; H 0.398 -2.931 -0.250", "forms_compared_with_outer_waters": {"about": "Each is from its own search, and as DFT left it. Their free energies are by ωB97M-V and the learned potential's vibrations, and are unsure by about 10 kJ/mol. ", "forms": [{"form": "[Zr(C₃H₂O₄)₂(H₂O)₄]", "spin": "singlet", "shape": "square antiprismatic", "donors": {"carboxyl O of C₃H₂O₄": 4, "H₂O": 4}, "free_energy_kJ_per_mol": 0}, {"form": "[Zr(C₃H₂O₄)₂(H₂O)₃]", "spin": "singlet", "shape": "capped trigonal prismatic", "donors": {"carboxyl O of C₃H₂O₄": 4, "H₂O": 3}, "free_energy_kJ_per_mol": 7}]}, "its_clusters_with_outer_waters": [{"hydrogen_bonds_given_to_the_outer_waters": 6, "hydrogen_bonds_taken_from_them": 6, "ωB97M-V_charge_on_them_e": 0.21, "B3LYP-D4_bonds_to_the_centre_Å": {"carboxyl O of C₃H₂O₄": [2.126, 2.127, 2.177, 2.178], "H₂O": [2.231, 2.238, 2.329, 2.37]}, "ωB97M-V_chemical_potential_less_that_with_no_outer_waters_kJ_per_mol": -47.3}], "the_first_cluster's_B3LYP-D4_atoms_Å": "Zr 0.000 0.000 0.000; O -2.028 0.616 -0.172; C -2.701 1.713 -0.112; O -3.938 1.734 -0.207; C -1.931 3.009 0.059; C -0.803 2.937 1.076; O -0.066 1.888 1.083; O -0.616 3.887 1.856; H -1.462 3.226 -0.916; H -2.614 3.829 0.301; O 0.455 1.347 -1.583; C 1.240 2.356 -1.782; O 0.990 3.227 -2.621; C 2.539 2.454 -0.992; C 2.657 1.667 0.295; O 2.089 0.508 0.340; O 3.330 2.110 1.238; H 2.777 3.511 -0.816; H 3.327 2.061 -1.661; O -1.379 -1.821 0.630; O -0.764 -0.939 -1.989; O 0.278 -0.451 2.174; O 1.216 -1.836 -0.357; H -2.093 -1.583 1.301; H -0.903 -2.576 1.011; H -1.595 -1.475 -1.959; H -0.121 -1.451 -2.503; H 1.009 0.055 2.634; H 0.314 -1.398 2.509; H 1.977 -2.013 0.262; H 0.805 -2.700 -0.619; O 0.317 -2.873 3.186; H 0.558 -3.623 2.586; H -0.601 -3.051 3.508; O 0.067 -4.185 -0.997; H 0.394 -4.654 -1.781; H -0.890 -4.087 -1.133; O -1.805 0.655 3.714; H -1.095 0.245 3.170; H -1.822 0.131 4.529; O 0.997 -4.931 1.533; H 0.675 -4.733 0.626; H 1.962 -4.969 1.451; O -3.336 -1.252 2.286; H -3.073 -0.414 2.719; H -4.025 -1.048 1.601; O -3.061 -2.324 -1.462; H -3.203 -3.222 -1.799; H -2.547 -2.425 -0.629; O 0.174 2.698 4.274; H 0.028 3.223 3.454; H -0.555 2.043 4.236; O 2.145 0.926 3.496; H 1.527 1.620 3.835; H 2.657 1.351 2.770; O 3.343 -1.798 1.270; H 3.182 -1.898 2.238; H 3.171 -0.849 1.104; O -2.290 -3.177 3.988; H -2.781 -2.585 3.375; H -2.675 -4.056 3.856; O -4.965 -0.810 0.133; H -4.460 -1.369 -0.492; H -4.650 0.106 -0.059; O 2.768 -1.800 4.018; H 2.586 -0.837 3.990; H 1.885 -2.215 3.915"}, {"species": "[Zr(C₃H₂O₄)₂(OH)(H₂O)₂]⁻", "spin": "singlet", "coordination_number": 7, "shape": "pentagonal bipyramidal", "opposite_each_other": ["OH and carboxyl O of C₃H₂O₄"], "bonds_to_the_centre": [{"donor": "carboxyl O of C₃H₂O₄", "B3LYP-D4_lengths_Å": [2.128, 2.14, 2.143, 2.182], "ωB97M-V_bond_orders": [0.51, 0.52, 0.52, 0.46]}, {"donor": "OH", "B3LYP-D4_lengths_Å": [1.977], "ωB97M-V_bond_orders": [0.93]}, {"donor": "H₂O", "B3LYP-D4_lengths_Å": [2.317, 2.32], "ωB97M-V_bond_orders": [0.32, 0.32]}], "ωB97M-V_charges_e": {"Zr": 1.71, "C₃H₂O₄, on average": -1.33, "H₂O, on average": 0.18, "OH": -0.42}, "most_positive_proton": {"on": "O", "ωB97M-V_charge_e": 0.436, "B3LYP-D4_bond_length_Å": 0.97}, "ωB97M-V_levels_eV": {"highest filled": -9.994, "lowest empty": 0.68}, "ωB97M-V_dipole_D": 10.52, "ωB97M-V_SMD_solvation_energy_kJ_per_mol": -328.5, "B3LYP-D4_zero_point_energy_kJ_per_mol": 446.0, "symmetry_number": 1, "searched": {"relaxations by the learned potential": 616, "constitutions ranked by DFT": 64, "forms that DFT began to relax": 18}, "other_forms": [{"form": "[Zr(C₃H₂O₄)₂(OH)(H₂O)]⁻", "spin": "singlet", "shape": "octahedral", "donors": {"carboxyl O of C₃H₂O₄": 4, "OH": 1, "H₂O": 1}, "free_energy_above_it_with_no_outer_waters_kJ_per_mol": {"ωB97M-V": -1.3, "PBE0-D3(BJ)": -8.8, "r²SCAN-D4": -2.6, "LC-ωPBE-D3(BJ)": -6.9}}, {"form": "[Zr(C₃H₂O₄)(C₃H₃O₄)(OH)₂]⁻", "spin": "singlet", "shape": "octahedral", "donors": {"carboxyl O of C₃H₃O₄": 2, "carboxyl O of C₃H₂O₄": 2, "OH": 2}, "the_ligands'_movable_protons_are_on": {"carboxyl O": 1}, "free_energy_above_it_with_no_outer_waters_kJ_per_mol": {"ωB97M-V": 18.4, "PBE0-D3(BJ)": 13.2, "r²SCAN-D4": 17.6, "LC-ωPBE-D3(BJ)": 14.7}}], "B3LYP-D4_harmonic_wavenumbers_cm⁻¹": "18 28 37 60 74 80 82 85 98 125 151 165 177 184 200 204 220 235 252 260 264 273 287 301 316 320 337 370 379 402 407 444 452 545 561 590 595 598 648 652 712 716 801 805 957 967 969 972 981 983 1163 1169 1293 1297 1315 1328 1384 1389 1393 1419 1542 1551 1621 1632 1647 1662 3048 3048 3159 3164 3743 3744 3829 3830 3857", "B3LYP-D4_atoms_Å": "Zr 0.000 0.000 0.000; O 0.307 1.315 1.714; C -0.172 2.444 2.111; O 0.058 2.909 3.236; C -1.014 3.256 1.130; C -2.009 2.489 0.271; O -1.604 1.376 -0.251; O -3.136 2.952 0.067; H -0.300 3.723 0.428; H -1.530 4.061 1.665; O -2.411 -3.115 -1.778; C -1.789 -2.051 -1.703; O -1.230 -1.645 -0.608; C -1.680 -1.139 -2.917; C -0.297 -0.550 -3.147; O 0.323 -0.076 -2.114; O 0.183 -0.512 -4.285; H -2.356 -0.285 -2.728; H -2.026 -1.660 -3.815; O 1.397 1.725 -0.665; O -1.204 -0.813 1.809; O 1.576 -1.053 0.562; H 2.016 2.090 -0.012; H 1.900 1.555 -1.478; H -1.454 -1.750 1.762; H -0.828 -0.657 2.690; H 2.262 -1.063 1.241", "forms_compared_with_outer_waters": {"about": "Each is from its own search, and as DFT left it. Their free energies are by ωB97M-V and the learned potential's vibrations, and are unsure by about 10 kJ/mol. ", "forms": [{"form": "[Zr(C₃H₂O₄)₂(OH)(H₂O)₂]⁻", "spin": "singlet", "shape": "pentagonal bipyramidal", "donors": {"carboxyl O of C₃H₂O₄": 4, "H₂O": 2, "OH": 1}, "free_energy_kJ_per_mol": 0}, {"form": "[Zr(C₃H₂O₄)₂(OH)(H₂O)]⁻", "spin": "singlet", "shape": "octahedral", "donors": {"carboxyl O of C₃H₂O₄": 4, "OH": 1, "H₂O": 1}, "free_energy_kJ_per_mol": 24}]}, "its_clusters_with_outer_waters": [{"hydrogen_bonds_given_to_the_outer_waters": 4, "hydrogen_bonds_taken_from_them": 8, "ωB97M-V_charge_on_them_e": -0.17, "B3LYP-D4_bonds_to_the_centre_Å": {"carboxyl O of C₃H₂O₄": [2.133, 2.145, 2.163, 2.175], "OH": [2.02], "H₂O": [2.265, 2.275]}, "ωB97M-V_chemical_potential_less_that_with_no_outer_waters_kJ_per_mol": -35.5}], "the_first_cluster's_B3LYP-D4_atoms_Å": "Zr 0.000 0.000 0.000; O 1.054 1.251 1.433; C 0.798 2.386 1.978; O 1.026 2.614 3.179; C 0.231 3.480 1.089; C -0.947 3.088 0.205; O -1.042 1.866 -0.187; O -1.759 3.961 -0.138; H 1.039 3.777 0.396; H -0.037 4.361 1.684; O -3.434 -2.384 -0.748; C -2.585 -1.545 -1.099; O -1.949 -0.829 -0.246; C -2.273 -1.313 -2.561; C -0.787 -1.274 -2.880; O 0.016 -0.757 -2.026; O -0.399 -1.731 -3.972; H -2.670 -0.313 -2.814; H -2.774 -2.050 -3.197; O 1.616 1.081 -1.162; O -0.943 -0.370 2.037; O 1.250 -1.506 0.498; H 2.162 1.653 -0.601; H 2.251 0.555 -1.754; H -1.473 -1.206 2.098; H -0.387 -0.289 2.851; H 1.731 -1.544 1.362; O 3.282 -0.288 -2.626; H 2.855 -0.438 -3.506; H 3.246 -1.169 -2.183; O -0.572 -5.161 -1.462; H -1.488 -5.000 -1.786; H 0.032 -4.739 -2.117; O 0.722 0.059 4.175; H 0.918 1.007 3.971; H 0.438 0.027 5.100; O 2.484 -1.659 2.940; H 1.926 -1.041 3.468; H 3.368 -1.264 2.941; O 1.954 -0.723 -4.987; H 2.358 -1.425 -5.519; H 1.120 -1.118 -4.632; O -3.628 2.962 -1.943; H -4.182 3.716 -2.192; H -2.978 3.330 -1.299; O -3.244 -4.748 -2.172; H -3.417 -3.887 -1.724; H -3.378 -4.566 -3.115; O -2.312 -2.775 1.981; H -1.523 -3.264 1.615; H -2.865 -2.618 1.189; O 1.261 -3.958 -3.172; H 0.762 -3.219 -3.571; H 1.852 -3.522 -2.514; O 2.838 -2.664 -1.307; H 2.254 -2.268 -0.599; H 3.525 -3.164 -0.842; O -3.660 -4.266 3.865; H -3.179 -3.760 3.166; H -3.788 -5.148 3.484; O -0.106 -3.907 0.930; H 0.379 -3.078 0.712; H -0.288 -4.343 0.060"}], "run_times": ["a search by a learned potential (OrbMol-v2, with a cheap continuum), with single points and forces by B3LYP-D4 in C-PCM water in PySCF, 2 runs (36 to 37 atoms): 1,403 to 1,431 s each on 16 vCPUs (AMD EPYC).", "relaxation of the likeliest forms by B3LYP-D4 in C-PCM water, in PySCF, 3 runs (27 to 34 atoms): 1,023 to 1,685 s each on 16 vCPUs (AMD EPYC, Intel Xeon).", "a search by a learned potential (OrbMol-v2, with a cheap continuum), with single points by B3LYP-D4 in C-PCM water in PySCF (3 atoms): 18 s on 8 vCPUs (AMD EPYC).", "relaxation of the likeliest forms by B3LYP-D4 in C-PCM water, in PySCF (3 atoms): 17 s on 4 vCPUs (AMD EPYC).", "vibrations by B3LYP-D4 in C-PCM water, in PySCF (3 atoms): 5 s on 4 vCPUs (AMD EPYC).", "def2-TZVPD single points in PySCF, in four functionals in SMD water, and in ωB97M-V also in C-PCM and a vacuum (3 atoms): 11 s on 4 vCPUs (AMD EPYC).", "def2-TZVPD single points in PySCF, in four functionals in SMD water, and in ωB97M-V also in C-PCM and a vacuum, 9 runs (24 to 31 atoms): 861 to 1,580 s each on 8 vCPUs (AMD EPYC, Intel Xeon).", "def2-TZVPD single points in PySCF, in four functionals in SMD water, and in ωB97M-V also in C-PCM and a vacuum (34 atoms): 1,007 s on 16 vCPUs (AMD EPYC).", "vibrations by B3LYP-D4 in C-PCM water, in PySCF, 2 runs (31 atoms): 890 to 1,424 s each on 32 vCPUs (AMD EPYC, Intel Xeon).", "vibrations by B3LYP-D4 in C-PCM water, in PySCF, 4 runs (24 to 28 atoms): 1,136 to 1,936 s each on 16 vCPUs (AMD EPYC, Intel Xeon).", "a search of outer waters by a learned potential (OrbMol-v2, with a cheap continuum), 4 runs (60 to 67 atoms): 959 to 2,089 s each on 32 vCPUs (AMD EPYC, Intel Xeon).", "relaxation with outer waters by B3LYP-D4 in C-PCM water, in PySCF, 8 runs (60 to 67 atoms): 1,137 to 2,586 s each on 32 vCPUs (AMD EPYC, Intel Xeon).", "a search of outer waters by a learned potential (OrbMol-v2, with a cheap continuum), with a closed-shell stand-in for the centre, 4 runs (60 to 67 atoms): 1,002 to 2,477 s each on 32 vCPUs (AMD EPYC, Intel Xeon).", "def2-TZVPD single points in PySCF, in three functionals in SMD water, 3 runs (63 to 67 atoms): 732 to 1,160 s each on 60 vCPUs (AMD EPYC, Intel Xeon).", "vibrations with outer waters by B3LYP-D4 in C-PCM water, in PySCF, 9 runs (63 to 67 atoms): 2,865 to 7,571 s each on 32 vCPUs (AMD EPYC, Intel Xeon).", "a search by a learned potential (OrbMol-v2, with a cheap continuum and a closed-shell stand-in for the centre), with single points and forces by B3LYP-D4 in C-PCM water in PySCF (36 atoms): 1,436 s on 16 vCPUs (AMD EPYC).", "a search for forms with more bound waters by a learned potential (OrbMol-v2, with a cheap continuum), with single points by B3LYP-D4 in C-PCM water in PySCF (30 atoms): 129 s on 8 vCPUs (Intel Xeon).", "def2-TZVPD single points in PySCF, in three functionals in SMD water (60 atoms): 1,158 s on 32 vCPUs (AMD EPYC)."]}